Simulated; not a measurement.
{"formula": "V9Mn4Ru11", "space_group": "Cmmm", "property": "magnetic ground state among collinear orders", "method": {"name": "r²SCAN", "program": "dft", "known_error": "On metals of V to Ni other than oxides and halides in our tests, it told rightly whether a magnet has a net moment or is an antiferromagnet in 82 of 96, made strong magnets' net moments 14% too large on average, and gave moments to 13 of 22 that have no magnetic order. Its competing phases and elements may have used any of our builds. Put on one zero, their energies agreed within 0.13 meV per atom in nine of ten, but about one magnetic run in fifty ended in another state."}, "notes": ["The moments are spins alone, and a site's is that within a sphere whose radius is about 0.4 of its atom's shortest bond.", "A label such as V1 counts that element's sites, in the structure's order.", "Plain r²SCAN's moments in the antiferromagnetic metals that we tested were about right where the measured ones are large, but 1 to 2 μB too high where those are about 2 μB or less. Plain r²SCAN also gives moments, small or large, to many metals that have no magnetic order.", "r²SCAN's large moments on V made several metals' volumes over 5% too large in our tests."], "caution": "Some of these results are doubtful; see the notes after them.", "values": {"magnetic_order": "antiferromagnetic", "kind_of_order_is_decided_in_this_method": false, "net_moment_μB_per_formula_unit": 0.0, "site_moments_μB": {"V1": [2.0, -2.0], "V2": [0.11, -0.11], "V3": [0.17, -0.17], "Mn": [3.68, -3.68], "Ru1": [0.11, -0.11], "Ru2": [0.18, -0.18], "Ru3": [0.21, -0.21], "Ru5": [0.19, -0.19]}, "list_of_orders": [{"order": "the ground state's order (spins opposed in all of the Mn–V1 pairs at 2.57 Å, none of the Mn–Mn pairs at 2.93 Å and all at 6.80 Å)", "energy_meV_per_magnetic_atom": -3.9}, {"order": "spins opposed in all of the Mn–V1 pairs at 2.57 Å, none of the Mn–Mn pairs at 2.93 Å and none at 6.80 Å", "energy_meV_per_magnetic_atom": 0}, {"order": "spins opposed in 3/4 of the Mn–V1 pairs at 2.57 Å, half of the Mn–Mn pairs at 2.93 Å and half at 6.80 Å", "energy_meV_per_magnetic_atom": 158}]}, "structure": {"cell": {"a": 12.041, "b": 17.996, "c": 3.001}, "sites": [["V", "2a", 0, 0, 0], ["V", "8q", 0.1247, 0.2468, 0.5], ["V", "8q", 0.1287, 0.4164, 0.5], ["Mn", "8q", 0.1226, 0.0815, 0.5], ["Ru", "2b", 0.5, 0, 0], ["Ru", "4g", 0.2625, 0, 0], ["Ru", "4i", 0, 0.1745, 0], ["Ru", "4i", 0, 0.335, 0], ["Ru", "8p", 0.2437, 0.3305, 0]], "relaxed_in": "r²SCAN", "starting_structure": "a calculated one from the Alexandria database"}, "ground_state": {"method": "r²SCAN", "program": "dft", "energy_above_hull_meV_per_atom": 5}, "notes_on_the_results": {"notes": ["By their coarse meshes of k-points, the list's energies can be several meV off.", "The magnetic order is undecided, since the lowest states are too close to rank with confidence. One of them has a net moment of 15.5 μB per formula unit, and the values are for another. Spins are opposed in all of the Mn–V1 pairs at 2.57 Å and in none of the Mn–Mn pairs at 2.93 Å. The spins form alternating (100) layers, 1.5 to 3.1 Å apart.", "This is the lowest state found from 16 collinear starts. The list's distances and energies, per magnetic atom, are from rougher runs with fewer k-points, on the structure relaxed from parallel spins. With the full k-points, and relaxed only where that promised a gain, this state lies 3.0 meV per magnetic atom below the state that parallel spins led to. Relaxing this order promised next to no gain, so its structure is the one to which the parallel start relaxed. Some spins of a parallel start turned over by themselves, so there is no relaxed parallel state to compare with. The list leaves out further states, from +230 up. The atoms that count as magnetic here are 1/9 of the V and all of the Mn."]}}